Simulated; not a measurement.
{"formula": "BaAg3Ga2", "space_group": "C2/m", "property": "orbital make-up of the electronic states", "method": {"name": "r²SCAN, with Löwdin's projections of the states", "program": "our DFT code", "known_error": "In our tests on 61 crystals, our DFT code and VASP agreed within 0.05 eV on a centre and 1 point on a share nine times in ten, but another choice of orbitals often changes a share by 10 to 60% of itself, and typically moves a centre by 0.1 eV, or by 0.3 for an early metal's d and 0.7 for a metal's p."}, "notes": ["Our DFT code projects the states on free atoms' orbitals, made orthogonal by Löwdin's method, and our own script averages over energy, so counts and shares are approximate.", "A shell's centre is the mean energy of the middle 80% of its filled states, over all its element's atoms, and its marks are the means around their 10% and 90% points. Its count includes its share of the bonds, so a formally empty shell has one too.", "Energies are from the Fermi level, and states are counted down to −12 eV, or −17 for Ba 5p, Ga 4s and Ga 4p. A shell may have gaps between its marks, so its centre is a mean and needn't be a level. Weight in a distant band can pull a mark far out, and the centre too.", "Densities of states are of both spins, and are converged to about 5%, except beside narrow peaks and in dips. Those at the Fermi level are averaged over about 0.1 eV, so beside a steep edge they take in its tail.", "The rest of the states lies in shells that aren't named, such as most elements' outer s, or in no orbital, as between the atoms. Most metals' empty p shells aren't projected on, so their neighbours' counts and shares take in part of that weight.", "The empty d shell of Ba is projected on for the shares, and not for the counts.", "The d shell of Ba is wide enough to take in part of the neighbours' states, so its weight at the Fermi level can be too high.", "These states are calculated without spin–orbit coupling, which would split Ba 5p."], "values": {"filled_shells": {"Ba 5p": {"electrons_per_atom": 6.0, "centre_eV": -13.71, "lower_mark_eV": -13.9, "upper_mark_eV": -13.3}, "Ag 4d": {"electrons_per_atom": 9.8, "centre_eV": -4.96, "lower_mark_eV": -6.0, "upper_mark_eV": -4.0}, "Ga 4s": {"electrons_per_atom": 1.5, "centre_eV": -6.21, "lower_mark_eV": -8.1, "upper_mark_eV": -1.7}, "Ga 4p": {"electrons_per_atom": 2.7, "centre_eV": -2.27, "lower_mark_eV": -6.2, "upper_mark_eV": -0.3}}, "states_at_the_fermi_level_per_eV_per_atom": 0.49, "mean_states_per_eV_per_atom_in_ranges_from_the_fermi_level": {"−1.5 to 0 eV": 0.43, "−0.3 to 0 eV": 0.49, "0 to 0.3 eV": 0.47, "0 to 1.5 eV": 0.4}, "shares_at_the_fermi_level_percent": {"Ga 4p": 54, "Ba 5d": 23, "Ag 4d": 7, "Ga 4s": 3, "the rest": 12}, "states_at_the_fermi_level_per_eV_per_atom_of_its_element": {"Ba 5d": 0.67, "Ag 4d": 0.07, "Ga 4s": 0.047, "Ga 4p": 0.8}}, "structure": {"cell": {"a": 17.046, "b": 4.432, "c": 7.938, "beta": 114.62}, "sites": [["Ba", "4i", 0.155, 0, 0.0693], ["Ag", "4i", 0.033, 0, 0.3626], ["Ag", "4i", 0.3181, 0, 0.5601], ["Ag", "4i", 0.4117, 0, 0.3398], ["Ga", "4i", 0.1855, 0, 0.6545], ["Ga", "4i", 0.4808, 0, 0.8263]], "relaxed_in": "r²SCAN", "starting_structure": "a calculated one from the Alexandria database"}, "ground_state": {"method": "r²SCAN", "program": "our DFT code", "energy_above_hull_meV_per_atom": 58, "magnetic_order": "none"}, "notes_on_the_results": {"notes": ["Within 1.5 eV of the Fermi level the density of states, per eV and atom and averaged over about 0.1 eV, is highest (0.50) at −0.25 eV. It stays above half of that from −2.88 to +1.28 eV, which reaches beyond those 1.5 eV. Within 1.5 eV of the Fermi level it is lowest (0.24) at +1.35 eV.", "The remaining notes are on the crystal's structure and ground state.", "Another structure of this formula, one from Alexandria in space group Cmcm, lies 32 meV per atom below the crystal."]}, "run_times": {"this_property": ["Our DFT code, r²SCAN single point with density of states, 2 runs (12 atoms, 320 k-points, 2,304-point k-mesh for the density of states): 2.8 to 3.4 min each on 16 vCPUs (Intel Xeon).", "Of these, the runs added for the analysis of the shells (methods run: r²SCAN) used 45 vCPU-minutes.", "Of these, the runs added for the analysis of the Fermi level (methods run: r²SCAN) used 54 vCPU-minutes.", "A calculation may also rest on runs that weren't added for it."]}}